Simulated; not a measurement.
{"fragment": "CF3CCHC(CF3)O", "formula": "C5HOF6", "face": "θ-CuAl₂(101)", "about": "Part of a network of reactions for the thermal atomic layer deposition of CuAl2 on itself. The slab was cut from the crystal at rev-vdW-DF2's lattice (a = 6.044, c = 4.870 Å), and is 6.3 Å thick, with its lowest 42% of atoms held and Al and Cu outermost. In rev-vdW-DF2 its surface energy is 20% above that of the lowest face that was tried, (001), at chemical potentials midway between those of the film's equilibria with its two neighbouring solids. In rev-vdW-DF2's tests of this slab with Cl, CO and an adatom, a finer k-mesh than the energies' moved an energy of adsorption by up to 0.03 eV (2.5%), a wider cell (where the site was the same) by 0.01 eV (1.1%), and more held layers by 0.11 eV (10.4%), where the percentages are of those energies' mean size. By rev-vdW-DF2's static energies this ending would take up more Al even at the film's Al-poor limit, so a lone fragment here binds to a face that would probably be partly covered. The film is taken to be this form of the crystal, though it may grow in another, or be amorphous.", "method": "Plane-wave PAW DFT. rev-vdW-DF2 made the structures and vibrations, from starts that learned potentials proposed, and r²SCAN+rVV10, optB88-vdW and RPBE are single points on those structures. optB88-vdW is close kin to rev-vdW-DF2, so their agreement shows little, and RPBE has no dispersion, so it binds large fragments too weakly. A star marks what is adsorbed. Each fragment is alone in its cell on a clean face, where a film that grows is crowded and rough. Energies are electronic, with no zero-point energy unless they say so. The slab is Al64Cu32, with its lowest 40 atoms held, in a cell of 1.88 nm² by 25 Å, with a dipole correction. Its k-mesh is 2×2 shifted for structures and 2×2 shifted for energies, which are extrapolated from a Gaussian smearing of 0.2 eV. Each energy had a search for lower electronic states. rev-vdW-DF2's also tested for a magnet, and the other methods have spin only where it found one. Free molecules and solids were relaxed in rev-vdW-DF2 too, in cells and meshes of their own, and each method has one cutoff for them and the slab. Atoms count as bonded within 1.22 times the sum of their covalent radii plus 0.1 Å, and hollows of different stacking aren't told apart. Wavenumbers are with the slab held still, so by the reduced mass the stretch of a bond to one of its atoms is too low, by up to about half where that atom is much the lighter.", "search": "The learned potential PET-MAD relaxed 112 starts, which were made by docking it at random sites. It then tried 96 changes to the lowest. Another learned potential relaxed 144 more starts. DFT relaxed 4 of the proposed structures.", "known_errors": ["Against 9 binding energies of H, O and small molecules on Ru, Rh and Ir, derived from measurements, the mean absolute error was 0.33 eV (29% of the mean size) in rev-vdW-DF2, 0.49 (43%) in r²SCAN+rVV10, 0.33 (29%) in optB88-vdW and 0.29 (25%) in RPBE. In rev-vdW-DF2, all of them were too strong. RPBE's error is mostly that of NH₃ and two alkanes, which it binds too weakly or not at all. In rev-vdW-DF2, 7 differences between them of over 0.2 eV (0.61 on average) were 25% off, and 100% had the right sign. So rev-vdW-DF2 missed our pass mark (0.2 eV and 25%, with differences under 50% off and 85% right in sign). Trends between faces are barely tested. No measured case had a halogen, a precursor or a large ligand, or was on Mo or a compound.", "A random 75 early fragments were searched again, about three times as hard and from another seed. In rev-vdW-DF2 that found a state over 0.1 eV lower (3% of a mean formation energy) in 6 of them, by at most 0.8 eV. The larger ones among them had had about 50 to 65 starts on PET-MAD, where later ones have 112."], "first_starts_that_became_something_else_on_PET-MAD": {"CF2CCHC(CF3)O* + F*": 34, "CF3CCHC(CF2)O* + F*": 13, "CF2CCHC(CF2)O* + 2 F*": 4, "cyclo[C(CF3)(O)C(CF3)CH]*": 4, "others": 4}, "formation_energy_eV": {"reaction": "H2O(g) + 5 CH4(g) + 6 HF(g) → CF3CCHC(CF3)O* + 13.5 H2(g)", "rev-vdW-DF2": 7.8, "r²SCAN+rVV10": 8.46, "optB88-vdW": 7.37, "RPBE": 10.5, "range": "3.13 eV, 37% of their mean size (1.09 eV without RPBE)", "signs": "agree"}, "in_rev-vdW-DF2": {"bonded": "O to 2 Al; C to 1 Al and 1 Cu", "bonds_to_the_slab_Å": {"O1–Al(s)": [1.88, 1.99], "C5–Al(s)": [2.01], "C5–Cu(s)": [2.09]}, "own_bonds_Å": {"O1–C2": 1.39, "C2–C3": 1.35, "C3–C5": 1.45, "C5–C6": 1.5, "C6–F7": 1.37, "C6–F8": 1.39, "C6–F9": 1.37, "C2–C10": 1.49, "C10–F11": 1.38, "C10–F12": 1.34, "C10–F13": 1.37}, "bader_charge_e": -2.17, "bader_charges_e": {"O1": -1.46, "C2": 0.43, "C3": 0.02, "C5": -0.73, "C6": 1.6, "F7": -0.63, "F8": -0.68, "F9": -0.62, "C10": 1.7, "F11": -0.63, "F12": -0.63, "F13": -0.62}, "work_function_eV": {"clean": 4.58, "with_it": 5.0}, "d_band_centre_of_the_bonded_atoms_when_clean_eV": -3.3, "largest_move_of_a_slab_atom_Å": 0.59, "wavenumbers_cm-1": "28 40 44 53 61 84 107 140 183 222 248 271 302 332 373 443 454 477 502 543 593 602 628 647 690 796 879 891 968 997 1005 1022 1093 1139 1168 1261 1329 1609 3056", "poses_and_their_eV_above_it_on_the_structures_mesh": [["O to 2 Al; C to 1 Al and 1 Cu", 0.0], ["O to 1 Al; C to 1 Al and 1 Cu", 0.22], ["O to 2 Al; C to 1 Al; C to 1 Cu; C to 1 Al and 1 Cu", 0.34]], "structure_Å": "O1 0.00 0.00 0.96; C2 0.50 0.30 2.23; C3 1.73 0.79 2.47; H4 1.94 0.91 3.53; C5 2.81 1.15 1.56; C6 4.07 1.38 2.33; F7 4.70 0.23 2.75; F8 5.02 2.05 1.58; F9 3.91 2.13 3.46; C10 -0.49 -0.05 3.29; F11 -1.70 0.56 3.05; F12 -0.10 0.32 4.52; F13 -0.75 -1.39 3.32; Al(s) 0.73 -1.25 -0.40; Al(s) -1.22 1.02 -0.05; Cu(s) 3.02 -0.04 -0.15; Al(s) 2.68 2.50 0.08"}, "run_times": ["a search for a fragment's poses with the learned potential PET-MAD (109 atoms): 1,230 s on 16 vCPUs (AMD EPYC).", "relaxations with a learned potential, and not DFT (109 atoms): 38 s on one shared H100.", "rev-vdW-DF2 relaxation of a slab, 5 runs (96 to 109 atoms): 142 to 241 s each on 16 vCPUs (AMD EPYC, Intel Xeon).", "rev-vdW-DF2 single point on a slab, with a search for lower electronic states, 3 runs (96 to 109 atoms): 40 to 200 s each on 16 vCPUs (AMD EPYC, Intel Xeon).", "r²SCAN+rVV10 single point on a slab, with a search for lower electronic states, 2 runs (96 to 109 atoms): 136 to 326 s each on 16 vCPUs (Intel Xeon).", "optB88-vdW single point on a slab, with a search for lower electronic states, 2 runs (96 to 109 atoms): 31 to 49 s each on 16 vCPUs (AMD EPYC).", "RPBE single point on a slab, with a search for lower electronic states, 2 runs (96 to 109 atoms): 27 to 39 s each on 16 vCPUs (AMD EPYC).", "rev-vdW-DF2 force constants of an adsorbate by finite differences in the DFT code, 3 runs (109 atoms): 623 to 1,027 s each on 16 vCPUs (AMD EPYC, Intel Xeon)."]}